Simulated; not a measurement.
{"formula": "CrPd12In3", "space_group": "P4/mmm", "property": "orbital make-up of the electronic states", "method": {"name": "r²SCAN, with Löwdin's projections of the states", "program": "our DFT code", "known_error": "In our tests on 61 crystals, our DFT code and VASP agreed within 0.05 eV on a centre and 1 point on a share nine times in ten, but another choice of orbitals often changes a share by 10 to 60% of itself, and typically moves a centre by 0.1 eV, or by 0.3 for an early metal's d and 0.7 for a metal's p."}, "notes": ["Our DFT code projects the states on free atoms' orbitals, made orthogonal by Löwdin's method, and our own script averages over energy, so counts and shares are approximate.", "A shell's centre is the mean energy of the middle 80% of its filled states, over all its element's atoms, and its marks are the means around their 10% and 90% points. Its count includes its share of the bonds, so a formally empty shell has one too.", "Energies are from the Fermi level, and states are counted down to −12 eV, or −17 for Cr 3d, In 5s and In 5p. A shell may have gaps between its marks, so its centre is a mean and needn't be a level. Weight in a distant band can pull a mark far out, and the centre too.", "Densities of states are of both spins, and are converged to about 5%, except beside narrow peaks and in dips. Those at the Fermi level are averaged over about 0.1 eV, so beside a steep edge they take in its tail.", "The rest of the states lies in shells that aren't named, such as most elements' outer s, or in no orbital, as between the atoms. Most metals' empty p shells aren't projected on, so their neighbours' counts and shares take in part of that weight.", "These states are calculated without spin–orbit coupling, which would split In 5p.", "The remaining notes are on the crystal's structure and ground state.", "r²SCAN puts the magnetic metals Cr, Fe and Co too low in energy beside many of their compounds, so one that has been made can seem unstable, most of all where that element is among its competing phases.", "r²SCAN can give a metal moments that are too large, or that the real one lacks, and can choose the wrong order."], "values": {"filled_shells": {"Cr 3d": {"electrons_per_atom": 4.8, "centre_eV": -1.84, "lower_mark_eV": -4.3, "upper_mark_eV": -0.3}, "Pd 4d": {"electrons_per_atom": 9.3, "centre_eV": -2.57, "lower_mark_eV": -4.4, "upper_mark_eV": -0.8}, "In 5s": {"electrons_per_atom": 1.1, "centre_eV": -5.99, "lower_mark_eV": -7.8, "upper_mark_eV": -0.7}, "In 5p": {"electrons_per_atom": 1.9, "centre_eV": -3.66, "lower_mark_eV": -5.7, "upper_mark_eV": -1.2}}, "states_at_the_fermi_level_per_eV_per_atom": 0.73, "mean_states_per_eV_per_atom_in_ranges_from_the_fermi_level": {"−1.5 to 0 eV": 1.34, "−0.3 to 0 eV": 1.07, "0 to 0.3 eV": 0.47, "0 to 1.5 eV": 0.3}, "shares_at_the_fermi_level_percent": {"Pd 4d": 75, "Cr 3d": 9, "In 5s": 4, "In 5p": 4, "the rest": 9}, "states_at_the_fermi_level_per_eV_per_atom_of_its_element": {"Cr 3d": 1.1, "Pd 4d": 0.73, "In 5s": 0.14, "In 5p": 0.14}}, "structure": {"cell": {"a": 3.97, "c": 15.89}, "sites": [["Cr", "1a", 0, 0, 0], ["Pd", "1c", 0.5, 0.5, 0], ["Pd", "1d", 0.5, 0.5, 0.5], ["Pd", "2h", 0.5, 0.5, 0.2446], ["Pd", "4i", 0, 0.5, 0.1186], ["Pd", "4i", 0, 0.5, 0.3727], ["In", "1b", 0, 0, 0.5], ["In", "2g", 0, 0, 0.247]], "relaxed_in": "r²SCAN", "starting_structure": "a calculated one from the Alexandria database"}, "ground_state": {"method": "r²SCAN", "program": "our DFT code", "energy_above_hull_meV_per_atom": 21, "magnetic_order": "antiferromagnetic"}, "notes_on_the_results": {"notes": ["Within 1.5 eV of the Fermi level the density of states, per eV and atom and averaged over about 0.1 eV, is highest (2.48) at the lower end of that range. Within 1.5 eV of the Fermi level it is lowest (0.19) at +1.15 eV."]}, "run_times": {"this_property": ["Our DFT code, r²SCAN single point with density of states (32 atoms, 7×7×7 k-mesh, 12×12×12 k-mesh for the density of states, spin-polarised): 16 min on 16 vCPUs (Intel Xeon)."]}}